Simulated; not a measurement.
{"property": "hyperfine couplings of a paramagnetic defect, as ESR and ENDOR would see them", "host": "rutile SnO₂", "formula": "SnO2", "defect": "Au on a site of Sn", "symbol": "Au_Sn", "charge": 0, "spin_S": "1/2", "method": "Every coupling is calculated by DFT, and not measured, in the plane-wave PAW program VASP 6.6.1 (a patched build), with the tensors as in Szász, Hornos, Marsman and Gali (Phys. Rev. B 88, 075202). Each is under its method's name: the screened hybrid HSE06; DD-PBE0, an unscreened hybrid with a share of 1/ε∞ = 0.243 of exact exchange (with ε∞ from r²SCAN in our DFT code); the meta-GGA r²SCAN; or the GGA PBEsol. With less exact exchange a trapped carrier tends to spread further. The cell has 120 sites, on r²SCAN's lattice from our DFT code, with one mean-value k-point, a cutoff of 400 eV and the PAW files Au, O and Sn_d_GW. The starting structure and the spin came from an earlier search over sites, shapes and spins, in r²SCAN and HSE06 in our DFT code. HSE06 relaxed it at that spin, aiming at forces under 0.05 eV/Å. Each method was then made self-consistent at that one structure and spin, from HSE06's orbitals. To show the one k-point's error, which is probably smaller in the hybrids, PBEsol was also run on a 2×2×2 Monkhorst–Pack mesh. The contact term includes VASP's perturbative term for the core's polarisation at Au and O, which VASP finds with a GGA's potential in every method. It leaves out the frozen core's polarisation at Sn. No quadrupole coupling is given for Au, as the field gradient there depends too much on the PAW file or on spin–orbit coupling. The calculation is scalar-relativistic, with no spin–orbit coupling, and so has no g shift and no orbital term. It has no vibrations either. Nuclear spins, moments and abundances are from EasySpin's table, after Stone (IAEA INDC(NDS)-0658 and 0650).", "lab_check": "For transition-metal guests' own nuclei, the method missed its check against 28 measured couplings: HSE06's median error in a coupling's size was 39%, with 8 within 30%. DD-PBE0's was 39%, r²SCAN's 51% and PBEsol's 48%. Even the 16 d³ and d⁵ ions of V to Fe, which have little orbital moment, were all too small in size in HSE06, by 30 to 57%. The 5 d⁷ and d⁸ ions of Co, Ni and Cu, whose orbital term is left out, were all too large, by 15 to 216%. For nuclei other than transition-metal guests' own, the method passed its check against 73 measured couplings of 45 centres: HSE06's median error in a coupling's size was 7%, with 65 within 30%. DD-PBE0's was 7%, r²SCAN's 10% and PBEsol's 19%. HSE06's median error in 16 measured quadrupole couplings' sizes was 8%, and 58 of 71 centres had the point group of their source's model. Signs weren't checked, and many of the measured values were read from abstracts or from others' tables. Another 8 measured centres have no finished calculation.", "known_error": "In tests in HSE06 on a few centres, the largest coupling of the atom with the most spin changed by up to 7% in a cell twice as large (5 centres, in SiC, AlN, Si₃N₄ and HfO₂), by up to 3% with a higher cutoff and finer grids (9 centres), and by under 1% when relaxed further (10). In the first two of those tests, weaker couplings changed by up to 11% and 6%. All of those were at the Γ point. For five more centres in smaller cells of InGaZnO₄, In₂O₃ and ZnO, three of them at a mean-value point, the higher cutoff and finer grids changed none by over 4%. In narrower gaps the spin reaches further, and the errors are larger: for Se⁺ in Si, in PBEsol, 512 sites on a mesh changed the nearest Si's coupling by about 20%, and a weaker one by over a factor of two. Each PAW file was tested on a few small radicals or free ions, against all-electron X2C in PySCF in the same functional, with the coupling's operator by our own code. Each isotope below has VASP's error in a for the worst test with s-like spin, and for the worst with pure p or d spin, whose a comes from polarisation alone, where there was such a test. Those errors are percentages of the all-electron HSE06 value, and a positive one lies on the side away from zero. With p or d spin, much of r²SCAN's and PBEsol's difference from HSE06 in a is this error in the core's treatment, so b and the atoms' spins compare the functionals more fairly. The field gradients weren't tested in that way. Quadrupole couplings of B, Zn, Ga, Ge and In may be somewhat off. Searching 47 defects again, with three times the random moves, found a state that was over 0.1 eV lower at 5 of their 154 stable charges (3%), all in oxides.", "definitions": "Couplings are for H = S·A·I, with the state's whole spin S, and include the sign of the isotope's magnetic moment. The isotropic part a is the contact term. The axial part b is half of the dipolar principal value of largest size, so an axial tensor has a + 2b along its axis and a − b across it. At g = 2, 28.0 MHz splits a line by 1 mT. Vzz is the electric field gradient's principal value of largest size, and η is |Vxx − Vyy|/|Vzz|. In the methods other than HSE06, b and Vzz are from the principal values whose axes lie nearest to HSE06's. An atom's spin is the net spin, in electrons, of all the space that is nearer to it than to any other atom, so a vacancy's is shared among its neighbours. The parts by angular momentum are those within its PAW sphere, which misses much of a diffuse orbital and can take in some of a neighbour's. Places are in Å from the defect's middle. They and the axes are in the Cartesian frame of the primitive cell below. A small v is a vacancy.", "notes": ["Spin lies in the d shell of Au. Except in high-spin d⁵ and octahedral d³, the missing orbital term can change its couplings by up to a factor of three, or even their sign."], "structure_in_HSE06": {"in_words": "One Au lies on a 6-fold site of Sn, with 6 O at 2.01 to 2.20 Å.", "atoms_as_element_x_y_z_spin": ["Au 0.00 0.00 0.00 0.42", "O -1.42 -1.43 0.00 0.02", "O 1.42 1.43 0.00 0.02", "O -0.89 0.89 1.59 0.03", "O 0.89 -0.89 -1.59 0.03", "O -0.97 0.97 -1.72 0.22", "O 0.97 -0.97 1.72 0.22"]}, "spin_on_all_atoms_by_element": {"HSE06": {"Au": 0.42, "O": 0.57, "Sn": 0.01}, "DD-PBE0": {"Au": 0.42, "O": 0.57, "Sn": 0.01}, "r²SCAN": {"Au": 0.41, "O": 0.58, "Sn": 0.01}, "PBEsol": {"Au": 0.39, "O": 0.59, "Sn": 0.02}, "PBEsol on the mesh": {"Au": 0.39, "O": 0.59, "Sn": 0.02}}, "isotopes": {"¹⁹⁷Au": {"I": "3/2", "γ/2π_MHz/T": 0.741, "Q_barn": 0.547, "natural_abundance_percent": 100.0, "tests_on_radicals": {"with pure d spin": {"all_electron_a_in_HSE06_MHz": -179, "VASP's_error_percent": {"HSE06": -9, "PBEsol": 14}}, "with s-like spin": {"all_electron_a_in_HSE06_MHz": 2786, "VASP's_error_percent": {"HSE06": 5, "r²SCAN": 8, "PBEsol": 12}}, "VASP's_error_in_b_in_HSE06_percent": 25}}, "¹⁷O": {"I": "5/2", "γ/2π_MHz/T": -5.774, "Q_barn": -0.0256, "natural_abundance_percent": 0.038, "tests_on_radicals": {"with s-like spin": {"all_electron_a_in_HSE06_MHz": -275, "VASP's_error_percent": {"HSE06": 3, "r²SCAN": 15, "PBEsol": 6}}, "with pure p spin": {"all_electron_a_in_HSE06_MHz": -58.8, "VASP's_error_percent": {"HSE06": 5, "r²SCAN": 69, "PBEsol": 19}}, "VASP's_error_in_b_in_HSE06_percent": 2}}, "¹¹⁹Sn": {"I": "1/2", "γ/2π_MHz/T": -15.966, "natural_abundance_percent": 8.59, "tests_on_radicals": {"with s-like spin": {"all_electron_a_in_HSE06_MHz": -4108, "VASP's_error_percent": {"HSE06": -2, "r²SCAN": -3, "PBEsol": 4}}, "with pure p spin": {"all_electron_a_in_HSE06_MHz": -1134, "VASP's_error_percent": {"HSE06": -9, "r²SCAN": -22, "PBEsol": 8}}, "VASP's_error_in_b_in_HSE06_percent": 0}}}, "about_the_shells": "No symmetry was imposed on the runs. The approximate point group has those of the crystal's operations that keep the nearby atoms within 0.07 Å (0.2 Å in a flexible network, if its bonds match), and the main spins and their couplings within 15%, in HSE06 or on a mesh if one was run. Spins and tensors are averaged over it, since the supercell and its k-point often have less symmetry than the defect. Where they split like nuclei by more than that, the group found is too low. A shell is the nuclei of one element that lie about as far from the defect's middle and whose principal values match within about 5% of the largest, by symmetry or by chance. Its values are their mean, and its place, neighbours and axis are those of one of them. Only the defect's own atoms, those with the most spin and the most strongly coupled are given, and none that lies nearly as close to the defect's image in the next cell. The values are for one frozen structure, whose spin can be gathered on fewer atoms than ESR finds. A real centre that hops or tunnels between like distortions shows their average, and one on another of the host's sites may differ.", "approximate_point_group": "C2h", "shells": [{"nucleus": "¹⁹⁷Au", "count": 1, "role": "the defect's own and the one with the most spin in HSE06", "place_Å": "0.00 0.00 0.00", "neighbours": "6 O at 2.01 to 2.20 Å", "spin_on_each_atom": {"HSE06": 0.417, "DD-PBE0": 0.418, "r²SCAN": 0.412, "PBEsol": 0.388, "PBEsol on the mesh": 0.388}, "spin_in_its_sphere_in_HSE06": {"s": -0.004, "p": -0.011, "d": 0.422}, "isotropic_a_MHz": {"HSE06": -90.3, "DD-PBE0": -89.7, "r²SCAN": -71.0, "PBEsol": -50.3, "PBEsol on the mesh": -47.8}, "core's_part_of_a_in_HSE06_MHz": -77.8, "axial_b_MHz": {"HSE06": 19.1, "DD-PBE0": 19.2, "r²SCAN": 18.4, "PBEsol": 18.1, "PBEsol on the mesh": 18.1}, "principal_values_in_HSE06_MHz": [-111, -108, -52.1], "axis_of_b_in_HSE06": "0.49 -0.49 0.72"}, {"nucleus": "¹⁷O", "count": 2, "place_Å": "0.97 -0.97 1.72", "from_the_nearest_atom_with_the_most_spin_Å": 2.2, "neighbours": "2 Sn at 2.01 to 2.02 Å and 1 Au at 2.20 Å", "spin_on_each_atom": {"HSE06": 0.216, "DD-PBE0": 0.215, "r²SCAN": 0.213, "PBEsol": 0.208, "PBEsol on the mesh": 0.208}, "spin_in_its_sphere_in_HSE06": {"s": 0.013, "p": 0.183}, "isotropic_a_MHz": {"HSE06": -103, "DD-PBE0": -103, "r²SCAN": -110, "PBEsol": -87.9, "PBEsol on the mesh": -89.6}, "core's_part_of_a_in_HSE06_MHz": 29.2, "axial_b_MHz": {"HSE06": -35.3, "DD-PBE0": -35.2, "r²SCAN": -34.3, "PBEsol": -32.0, "PBEsol on the mesh": -32.1}, "principal_values_in_HSE06_MHz": [-174, -68.6, -67.7], "axis_of_b_in_HSE06": "0.38 -0.38 0.85", "quadrupole_coupling_eQVzz/h_MHz": {"HSE06": 7.83, "DD-PBE0": 7.81, "r²SCAN": 7.53, "PBEsol": 7.68, "PBEsol on the mesh": 7.64}, "η_in_HSE06": 0.14}, {"nucleus": "¹¹⁹Sn", "count": 2, "place_Å": "0.02 -0.02 3.22", "from_the_nearest_atom_with_the_most_spin_Å": 3.22, "neighbours": "6 O at 2.01 to 2.07 Å", "spin_on_each_atom": {"HSE06": 0.001, "DD-PBE0": 0.001, "r²SCAN": 0.001, "PBEsol": 0.003, "PBEsol on the mesh": 0.002}, "spin_in_its_sphere_in_HSE06": {"s": -0.003, "p": 0.002, "d": 0.001}, "isotropic_a_MHz": {"HSE06": 143, "DD-PBE0": 140, "r²SCAN": 141, "PBEsol": 104, "PBEsol on the mesh": 99.2}, "axial_b_MHz": {"HSE06": -6.2, "DD-PBE0": -6.23, "r²SCAN": -6.72, "PBEsol": -8.16, "PBEsol on the mesh": -7.12}, "principal_values_in_HSE06_MHz": [150, 148, 130], "axis_of_b_in_HSE06": "-0.70 0.70 -0.12"}, {"nucleus": "¹⁷O", "count": 2, "place_Å": "-0.89 0.89 1.59", "from_the_nearest_atom_with_the_most_spin_Å": 2.03, "neighbours": "1 Au at 2.03 Å and 2 Sn at 2.07 to 2.10 Å", "spin_on_each_atom": {"HSE06": 0.03, "DD-PBE0": 0.03, "r²SCAN": 0.029, "PBEsol": 0.029, "PBEsol on the mesh": 0.029}, "spin_in_its_sphere_in_HSE06": {"s": 0.002, "p": 0.025}, "isotropic_a_MHz": {"HSE06": -16.4, "DD-PBE0": -16.4, "PBEsol": -16.5, "PBEsol on the mesh": -14.5}, "core's_part_of_a_in_HSE06_MHz": 4.08, "axial_b_MHz": {"HSE06": -5.58, "DD-PBE0": -5.57, "r²SCAN": -5.31, "PBEsol": -5.04, "PBEsol on the mesh": -5.03}, "principal_values_in_HSE06_MHz": [-27.5, -11.0, -10.6], "axis_of_b_in_HSE06": "-0.37 0.37 0.85", "quadrupole_coupling_eQVzz/h_MHz": {"HSE06": 9.31, "DD-PBE0": 9.29, "r²SCAN": 9.03, "PBEsol": 9.06, "PBEsol on the mesh": 9.04}, "η_in_HSE06": 0.72}, {"nucleus": "¹⁷O", "count": 2, "place_Å": "1.42 1.43 0.00", "from_the_nearest_atom_with_the_most_spin_Å": 2.02, "neighbours": "1 Au at 2.02 Å and 2 Sn at 2.09 Å", "spin_on_each_atom": {"HSE06": 0.021, "DD-PBE0": 0.02, "r²SCAN": 0.02, "PBEsol": 0.022, "PBEsol on the mesh": 0.023}, "spin_in_its_sphere_in_HSE06": {"s": 0.002, "p": 0.018}, "isotropic_a_MHz": {"HSE06": -16.8, "DD-PBE0": -16.8, "PBEsol": -18.5, "PBEsol on the mesh": -18.1}, "core's_part_of_a_in_HSE06_MHz": 2.74, "axial_b_MHz": {"HSE06": -4.03, "DD-PBE0": -4.01, "r²SCAN": -3.81, "PBEsol": -3.79, "PBEsol on the mesh": -3.98}, "principal_values_in_HSE06_MHz": [-24.9, -13.0, -12.6], "axis_of_b_in_HSE06": "0.71 0.71 0.00", "quadrupole_coupling_eQVzz/h_MHz": {"HSE06": 9.28, "DD-PBE0": 9.26, "r²SCAN": 9.02, "PBEsol": 9.05, "PBEsol on the mesh": 9.01}, "η_in_HSE06": 0.79}, {"nucleus": "¹¹⁹Sn", "count": 2, "place_Å": "2.39 -2.39 1.62", "from_the_nearest_atom_with_the_most_spin_Å": 3.75, "neighbours": "6 O at 2.02 to 2.07 Å", "spin_on_each_atom": {"HSE06": 0.002, "DD-PBE0": 0.002, "r²SCAN": 0.002, "PBEsol": 0.003, "PBEsol on the mesh": 0.004}, "spin_in_its_sphere_in_HSE06": {"p": 0.001, "d": 0.003, "f": 0.001}, "isotropic_a_MHz": {"HSE06": 15.2, "DD-PBE0": 13.8, "r²SCAN": -13.7, "PBEsol": -54.8, "PBEsol on the mesh": -72.9}, "axial_b_MHz": {"HSE06": -5.67, "DD-PBE0": -5.69, "r²SCAN": -5.62, "PBEsol": -6.58, "PBEsol on the mesh": -6.51}, "principal_values_in_HSE06_MHz": [21.5, 20.3, 3.89], "axis_of_b_in_HSE06": "0.64 -0.64 -0.41"}, {"nucleus": "¹¹⁹Sn", "count": 4, "place_Å": "2.36 2.37 -1.61", "from_the_nearest_atom_with_the_most_spin_Å": 3.71, "neighbours": "6 O at 2.05 to 2.09 Å", "spin_on_each_atom": {"HSE06": 0.001, "DD-PBE0": 0.001, "r²SCAN": 0.001, "PBEsol": 0.001, "PBEsol on the mesh": 0.001}, "isotropic_a_MHz": {"PBEsol": -33.3, "PBEsol on the mesh": -23.9}, "axial_b_MHz": {"HSE06": -1.2, "DD-PBE0": -1.2, "r²SCAN": -1.2, "PBEsol": -1.43, "PBEsol on the mesh": -1.48}, "principal_values_in_HSE06_MHz": [-10.4, -6.92, -6.66], "axis_of_b_in_HSE06": "-0.40 -0.35 0.84"}, {"nucleus": "¹¹⁹Sn", "count": 4, "place_Å": "4.76 0.00 3.20", "from_the_nearest_atom_with_the_most_spin_Å": 5.73, "neighbours": "6 O at 2.05 to 2.07 Å", "spin_on_each_atom": {"HSE06": 0.0, "DD-PBE0": 0.0, "r²SCAN": 0.0, "PBEsol": 0.0, "PBEsol on the mesh": 0.0}, "isotropic_a_MHz": {"HSE06": 6.85, "DD-PBE0": 6.79, "r²SCAN": 7.35, "PBEsol": 6.02, "PBEsol on the mesh": 4.99}, "axial_b_MHz": {"HSE06": 0.21, "DD-PBE0": 0.21, "r²SCAN": 0.24, "PBEsol": 0.34, "PBEsol on the mesh": 0.33}, "principal_values_in_HSE06_MHz": [7.26, 6.84, 6.44]}], "agreement_between_methods": {"about": "Each is against HSE06. The overlap is 1 − Σ|s − s′|/Σ(|s| + |s′|) over all atoms, and is 1 where their spins are the same. The counts and the mean are over the shells above that have a principal value of 5 MHz or more in HSE06, and the mean is of the changes' sizes, in the principal value whose axis lies nearest to that of HSE06's largest. DD-PBE0 has nearly HSE06's share of exact exchange in this host, so their agreement is little test.", "DD-PBE0": {"overlap_of_the_atoms'_spins": 1.0, "shells_with_the_same_sign_of_a": "8 of 8", "same_strongest_shell": true, "mean_change_in_the_largest_principal_value_percent": 1}, "r²SCAN": {"overlap_of_the_atoms'_spins": 0.99, "shells_with_the_same_sign_of_a": "7 of 8", "same_strongest_shell": true, "mean_change_in_the_largest_principal_value_percent": 34}, "PBEsol": {"overlap_of_the_atoms'_spins": 0.95, "shells_with_the_same_sign_of_a": "7 of 8", "same_strongest_shell": true, "mean_change_in_the_largest_principal_value_percent": 82}}, "host_crystal": {"space_group": "P4_2/mnm", "primitive_cell_Å": ["0.0000 0.0000 3.2007", "4.7596 0.0000 0.0000", "0.0000 4.7596 0.0000"], "supercell_matrix": [[-2, 2, -1], [2, -1, -2], [-2, -2, 1]], "nearest_image_Å": 12.4}, "run_times": ["a rough start in PBEsol or PBEsol+U, an HSE06 relaxation, and the couplings in HSE06 and then in the three other methods, and in PBEsol on a mesh, in VASP (120 atoms): 28,285 s on 16 vCPUs (AMD EPYC)."]}